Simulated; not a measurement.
{"formula": "Mn3SnN", "space_group": "Pm-3m", "property": "surface energy and work function", "of": {"face": "(1 1 1)", "terminations": ["Mn3Sn, with N at 1.17 Å beneath it as cut", "N, with Mn3Sn at 1.17 Å beneath it as cut"]}, "method": {"name": "r²SCAN on a slab", "program": "dft", "known_error": "In our r²SCAN tests on four faces of Fe and Ni, work functions were 0.25 to 1.0 eV too low, and Fe's mean surface energy matched measurement; other magnets' are untested."}, "notes": ["The slab was started in the crystal's magnetic order, and no other was tried at the face.", "The surface stress is rough: in our test on one face of a metal, it went from 0.8 to 1.9 N/m with the mesh and the thickness.", "The moments are sizes, for each element's outermost atoms, however deep those lie. Each is within a sphere whose radius is about 0.4 of its atom's shortest bond, so a change in that bond at the face changes the value by that alone.", "The cut breaks 20.6 Mn–Mn (2.85 to 2.93 Å), 20.6 Mn–Sn (2.85 to 2.93 Å) and 10.3 Mn–N (2.04 Å) bonds per nm², for the two new faces together.", "The slab's two sides differ, so its energy and stress are their means, and any pair of numbers is in the order of the terminations.", "The slab is bare and stoichiometric. A learned potential (PET-OMat) chose its cut and starting positions, from which r²SCAN relaxed it, with its middle held. A reconstruction may have been missed, and no other thickness was tried.", "The values leave out spin–orbit coupling.", "The remaining notes are on the crystal's structure and ground state.", "A non-collinear magnetic order, of which none was calculated, may be lower.", "r²SCAN can give a metal moments that are too large, or that the real one lacks, and can choose the wrong order.", "r²SCAN's large moments on Mn made several metals' volumes over 5% too large in our tests."], "caution": "The crystal's structure or ground state is in some doubt; see the notes after the results.", "structure": {"cell": {"a": 4.087}, "sites": [["Mn", "3c", 0, 0.5, 0.5], ["Sn", "1a", 0, 0, 0], ["N", "1b", 0.5, 0.5, 0.5]], "relaxed_in": "r²SCAN", "starting_structure": "a calculated one from the Materials Project", "slab": {"atoms": 30, "thickness_A": 14.0, "surface_cell": {"a": 5.7, "b": 5.86, "gamma": 60.9}}}, "values": {"mean_surface_energy_J_per_m2": 1.13, "work_function_eV": [4.28, 4.9], "mean_tensile_surface_stress_averaged_over_directions_N_per_m": 1.0, "outer_atoms_move_out_from_slab_middle_A": [{"Sn": 0.3, "Mn": -0.03}, {"N": -0.34}], "moment_within_spheres_of_topmost_atoms_μB": [{"Mn": 3.54}, {"Mn": 3.04}], "their_moment_within_spheres_in_the_crystal_μB": [{"Mn": 3.17}, {"Mn": 3.17}]}, "ground_state": {"method": "r²SCAN", "program": "dft", "energy_above_hull_meV_per_atom": 0, "magnetic_order": "antiferromagnetic", "kind_of_order_is_decided_in_this_method": false}, "notes_on_the_results": {"notes": ["Another cut of this face gives 1.13 J/m².", "The remaining notes are on the crystal's structure and ground state.", "The magnetic order is undecided, since the lowest states are too close to rank with confidence.", "In its magnetic order, a distortion strains the crystal by up to 2.7%, which is averaged out in the structure that is given."]}, "run_times": {"this_property": ["The learned potential PET-OMat, first guess at the structure, which DFT may not use (10 atoms): 9 s on 4 vCPUs (AMD EPYC).", "The learned potential PET-OMat, screening and relaxations of candidate slabs, 3 runs (at most 96 atoms): from 36 s (1 face) to 1.9 min (7 faces) on 16 vCPUs (AMD EPYC), summing to 3.1 min.", "r²SCAN relaxation in a fixed cell, 5 runs (spin-polarised, cell with vacuum): from 44 s (30 atoms, 49 k-points, 5 steps) to 6.4 min (60 atoms, 28 k-points, 6 steps) on 16 vCPUs (AMD EPYC), summing to 12 min.", "r²SCAN single point, 9 runs (spin-polarised): from 45 s (10 atoms, 1,400 k-points) to 6.3 min (60 atoms, 60 k-points, cell with vacuum) on 16 vCPUs (AMD EPYC), summing to 19 min.", "Together these used 9.2 vCPU-hours.", "These runs were for 5 cuts of its faces together."]}}